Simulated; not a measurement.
{"formula": "Y3HfFe8", "space_group": "R3m", "property": "magnetic ground state among collinear orders", "method": {"name": "r²SCAN", "program": "dft", "known_error": "On metals of V to Ni other than oxides and halides in our tests, it told rightly whether a magnet has a net moment or is an antiferromagnet in 82 of 96, made strong magnets' net moments 14% too large on average, and gave moments to 13 of 22 that have no magnetic order. Its competing phases and elements may have used any of our builds. Put on one zero, their energies agreed within 0.13 meV per atom in nine of ten, but about one magnetic run in fifty ended in another state."}, "notes": ["The moments are spins alone, and a site's is that within a sphere whose radius is about 0.4 of its atom's shortest bond.", "A label such as Y1 counts that element's sites, in the structure's order.", "The values with spin–orbit coupling rest on a further run, with no atom moved and the spins started along c. All the others leave it out.", "Moments that are too large can reverse the polarisation's sign, as they do in iron.", "r²SCAN puts the magnetic metals Cr, Fe and Co too low in energy beside many of their compounds, so one that has been made can seem unstable, most of all where that element is among its competing phases.", "In our tests r²SCAN made most magnetic metals' net moments too large, a few by over half. A weak moment can be several times too large, and even a large one may not be real."], "caution": "Some of these results are doubtful; see the notes after them.", "values": {"magnetic_order": "ferrimagnetic", "kind_of_order_is_decided_in_this_method": true, "net_moment_μB_per_formula_unit": 14.11, "magnetisation_T": 0.86, "site_moments_μB": {"Y1": -0.49, "Y2": -0.56, "Y3": -0.55, "Hf": -0.84, "Fe1": 2.5, "Fe2": 2.56, "Fe3": 2.54, "Fe4": 2.54}, "spin_polarisation_at_fermi_level_percent": -57, "with_spin_orbit": {"sizes_of_spin_moments_μB": {"Y": 0.52, "Hf": 0.82, "Fe": 2.56}, "net_spin_moment_μB_per_formula_unit": 14.58}, "without_it_on_the_same_k_points": {"sizes_of_spin_moments_μB": {"Y": 0.52, "Hf": 0.83, "Fe": 2.56}, "net_spin_moment_μB_per_formula_unit": 14.58}, "list_of_orders": [{"order": "parallel spins on Fe1, Fe2, Fe3 and Fe4 with Y2, Y3 and Hf opposed", "energy_meV_per_magnetic_atom": 0}, {"order": "spins opposed in none of the Fe1–Fe3 pairs at 2.53 Å, none of the Fe1–Fe4 pairs at 2.54 Å, none of the Fe2–Fe3 pairs at 2.61 Å and all of the Fe2–Fe4 pairs at 2.61 Å", "energy_meV_per_magnetic_atom": 70}, {"order": "spins opposed in none of the Fe1–Fe3 pairs at 2.53 Å, all of the Fe1–Fe4 pairs at 2.54 Å, none of the Fe2–Fe3 pairs at 2.61 Å and none of the Fe2–Fe4 pairs at 2.61 Å", "energy_meV_per_magnetic_atom": 74}, {"order": "spins opposed in all of the Fe1–Fe3 pairs at 2.53 Å, none of the Fe1–Fe4 pairs at 2.54 Å, none of the Fe2–Fe3 pairs at 2.61 Å and none of the Fe2–Fe4 pairs at 2.61 Å", "energy_meV_per_magnetic_atom": 81}, {"order": "spins opposed in none of the Fe1–Fe3 pairs at 2.53 Å, none of the Fe1–Fe4 pairs at 2.54 Å, all of the Fe2–Fe3 pairs at 2.61 Å and all of the Fe2–Fe4 pairs at 2.61 Å", "energy_meV_per_magnetic_atom": 106}]}, "structure": {"cell": {"a": 5.138, "c": 25.204}, "sites": [["Y", "3a", 0, 0, 0], ["Y", "3a", 0, 0, 0.1253], ["Y", "3a", 0, 0, 0.5005], ["Hf", "3a", 0, 0, 0.6253], ["Fe", "3a", 0, 0, 0.3123], ["Fe", "3a", 0, 0, 0.8127], ["Fe", "9b", 0.1658, 0.8342, 0.8981], ["Fe", "9b", 0.1685, 0.8315, 0.3937]], "relaxed_in": "r²SCAN", "starting_structure": "a calculated one from the Alexandria database"}, "ground_state": {"method": "r²SCAN", "program": "dft", "energy_above_hull_meV_per_atom": 55}, "notes_on_the_results": {"notes": ["By their coarse meshes of k-points, the list's energies can be several meV off.", "The polarisation is averaged over about 0.1 eV, and is negative since it favours the minority spin.", "This is the lowest state found from 20 collinear starts. The list's distances and energies, per Fe, are from rougher runs with fewer k-points, on the structure relaxed from parallel spins. An order that turns over less often, as with two layers up and two down, or unevenly, as with one spin in four, lies closer to parallel spins, at +56 meV per Fe with the full k-points, but isn't counted as the best other state. At least one more order whose period is longer than the shortest in its direction lies closer too, and isn't counted either. The list leaves out further states, from +77 up."]}}